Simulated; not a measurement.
{"formula": "Ba3Zn2In2", "space_group": "C2/m", "property": "plasma frequency and Fermi velocity", "method": {"name": "r²SCAN", "program": "The DFT code and BoltzTraP2 26.3.1", "known_error": "In our tests on 28 metals, its plasma frequencies missed the measured ones by 13% in the median and were mostly too high, most of all in the magnets Fe and FeSn, at 1.7 and 2.6 times the measured."}, "notes": ["BoltzTraP2 interpolated the bands from 1796 irreducible k-points. The sums over the Fermi surface are at 300 K, without spin–orbit coupling. The plasma frequency is Drude's, unscreened. All electrons are taken to have one mean free path λ, which isn't calculated. Correlations that make electrons heavier are left out."], "values": {"plasma_frequency_eV": 2.54, "rms_fermi_velocity_1e5_m_per_s": 4.03, "resistivity_times_mean_free_path_1e-16_ohm_m2": 32.2, "lowest_plasma_frequency_eV": 1.16, "highest_plasma_frequency_eV": 3.48, "resistivity_times_mean_free_path_along_best_axis_1e-16_ohm_m2": 17.6, "resistivity_times_mean_free_path_along_worst_axis_1e-16_ohm_m2": 137}, "structure": {"cell": {"a": 13.387, "b": 4.475, "c": 9.044, "beta": 114.3}, "sites": [["Ba", "2a", 0, 0, 0], ["Ba", "4i", 0.1913, 0, 0.6524], ["Zn", "4i", 0.3004, 0, 0.0624], ["In", "4i", 0.4813, 0, 0.6623]], "relaxed_in": "r²SCAN", "starting_structure": "a calculated one from the Alexandria database"}, "ground_state": {"method": "r²SCAN", "program": "dft", "energy_above_hull_meV_per_atom": 59, "magnetic_order": "none"}, "notes_on_the_results": {"notes": ["The plasma frequency is 3.48 eV along b, 2.44 at 22° from the normal to the ab plane and 1.16 at 3° from [10−1], with a root mean square of 2.54. On their own k-mesh, these sums have 0.54 states per eV and atom at the Fermi level.", "The resistivity times λ is 17.6 × 10⁻¹⁶ Ω m² along b, 34.8 at 23° from the normal to the ab plane and 137 at 3° from [10−1], with a harmonic mean of 32.2."]}, "run_times": {"this_property": ["r²SCAN single point with band energies, 7 runs (7 atoms, 200 k-points): from 11 s (bands at 104 k-points) to 41 s (bands at 1,796 k-points) on 16 vCPUs (AMD EPYC), summing to 2.1 min.", "BoltzTraP2, band interpolation and Boltzmann transport, 4 runs (7 atoms, 6 bands): from 3 s (104 irreducible k-points) to 13 s (1,796 irreducible k-points) on 4 vCPUs (Intel Xeon), summing to 24 s.", "Together these used 36 vCPU-minutes."]}}